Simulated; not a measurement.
{"fragment": "Al(CH3)", "formula": "AlCH3", "face": "Mo(111)", "about": "Part of a network of reactions for the thermal atomic layer deposition of Mo on itself. The slab was cut from the crystal at rev-vdW-DF2's lattice (a = 3.149 Å), and is 9.7 Å thick, with its lowest 50% of atoms held. In rev-vdW-DF2 its surface energy is 8% above that of the lowest face that was tried, (110). In rev-vdW-DF2's tests of this slab with Cl, CO and an adatom, a finer k-mesh than the energies' moved an energy of adsorption by up to 0.03 eV (1.5%), a wider cell (where the site was the same) by 0.010 eV (0.6%), and more held layers by 0.06 eV (3.7%), where the percentages are of those energies' mean size.", "method": "Plane-wave PAW DFT. rev-vdW-DF2 made the structures and vibrations, from starts that learned potentials proposed, and r²SCAN+rVV10, optB88-vdW and RPBE are single points on those structures. optB88-vdW is close kin to rev-vdW-DF2, so their agreement shows little, and RPBE has no dispersion, so it binds large fragments too weakly. A star marks what is adsorbed. Each fragment is alone in its cell on a clean face, where a film that grows is crowded and rough. Energies are electronic, with no zero-point energy unless they say so. The slab is Mo84, with its lowest 42 atoms held, in a cell of 1.20 nm² by 27.5 Å, with a dipole correction. Its k-mesh is 2×2 shifted for structures and 3×3 shifted for energies, which are extrapolated from a Gaussian smearing of 0.2 eV. Each energy had a search for lower electronic states. rev-vdW-DF2's also tested for a magnet, and the other methods have spin only where it found one. Free molecules and solids were relaxed in rev-vdW-DF2 too, in cells and meshes of their own, and each method has one cutoff for them and the slab. Atoms count as bonded within 1.22 times the sum of their covalent radii plus 0.1 Å, and hollows of different stacking aren't told apart. Wavenumbers are with the slab held still, so by the reduced mass the stretch of a bond to one of its atoms is too low, by up to about half where that atom is much the lighter.", "search": "The learned potential PET-MAD relaxed 40 starts, which were made by docking it at random sites. It then tried 16 changes to the lowest. Another learned potential relaxed 96 more starts. DFT relaxed 4 of the proposed structures.", "known_errors": ["Against 9 binding energies of H, O and small molecules on Ru, Rh and Ir, derived from measurements, the mean absolute error was 0.33 eV (29% of the mean size) in rev-vdW-DF2, 0.49 (43%) in r²SCAN+rVV10, 0.33 (29%) in optB88-vdW and 0.29 (25%) in RPBE. In rev-vdW-DF2, all of them were too strong. RPBE's error is mostly that of NH₃ and two alkanes, which it binds too weakly or not at all. In rev-vdW-DF2, 7 differences between them of over 0.2 eV (0.61 on average) were 25% off, and 100% had the right sign. So rev-vdW-DF2 missed our pass mark (0.2 eV and 25%, with differences under 50% off and 85% right in sign). Trends between faces are barely tested. No measured case had a halogen, a precursor or a large ligand, or was on Mo or a compound.", "In all 26 whole reactions that were checked against tabulated enthalpies (of metal halides, carbonyls and RuO₄), all four methods put the way from the gaseous precursor to the film too far uphill, by a mean 1.6 to 1.9 eV a molecule (47% to 57% of the mean size). Their spread doesn't show this error, and how it's shared among the steps is unknown.", "A random 75 early fragments were searched again, about three times as hard and from another seed. In rev-vdW-DF2 that found a state over 0.1 eV lower (3% of a mean formation energy) in 6 of them, by at most 0.8 eV. The larger ones among them had had about 50 to 65 starts on PET-MAD, where later ones have 112."], "first_starts_that_became_something_else_on_PET-MAD": {"Al* + CH3*": 3}, "formation_energy_eV": {"reaction": "Al(solid) + CH4(g) → Al(CH3)* + 0.5 H2(g)", "rev-vdW-DF2": -1.15, "r²SCAN+rVV10": -1.33, "optB88-vdW": -1.15, "RPBE": -0.68, "range": "0.65 eV, 60% of their mean size (0.18 eV without RPBE)", "signs": "agree"}, "in_rev-vdW-DF2": {"bonded": "Al to 7 Mo; C to 1 Mo", "bonds_to_the_slab_Å": {"Al1–Mo(s)": [2.62, 2.67, 2.8, 2.8, 3.03, 3.03, 3.09], "C2–Mo(s)": [2.28]}, "own_bonds_Å": {"Al1–C2": 2.21, "C2–H3": 1.11, "C2–H4": 1.11, "C2–H5": 1.11}, "bader_charge_e": 0.19, "bader_charges_e": {"Al1": 0.82, "C2": -0.69, "H3": 0.02, "H4": 0.01, "H5": 0.02}, "work_function_eV": {"clean": 4.27, "with_it": 4.08}, "d_band_centre_of_the_bonded_atoms_when_clean_eV": -0.17, "largest_move_of_a_slab_atom_Å": 0.18, "wavenumbers_cm-1": "92 165 169 205 242 267 389 478 573 1152 1355 1364 2849 2913 2936", "poses_and_their_eV_above_it_on_the_structures_mesh": [["Al to 7 Mo; C to 1 Mo", 0.0], ["Al to 7 Mo", 0.16]], "structure_Å": "Al1 0.00 0.00 1.00; C2 1.75 -0.36 2.29; H3 2.50 0.43 2.52; H4 0.97 -0.24 3.08; H5 2.18 -1.36 2.48; Mo(s) -0.04 0.01 -1.62; Mo(s) -2.56 0.50 -0.67; Mo(s) 1.61 1.92 -0.69; Mo(s) 0.77 -2.39 -0.69; Mo(s) -1.74 -1.96 0.02; Mo(s) -0.90 2.46 0.02; Mo(s) 2.48 -0.48 0.13"}, "run_times": ["a search for a fragment's poses with the learned potential PET-MAD (89 atoms): 128 s on 16 vCPUs (AMD EPYC).", "relaxations with a learned potential, and not DFT (89 atoms): 12 s on one shared H100.", "rev-vdW-DF2 relaxation of a slab, 5 runs (84 to 89 atoms): 71 to 651 s each on 16 vCPUs (AMD EPYC, Intel Xeon).", "rev-vdW-DF2 single point on a slab, with a search for lower electronic states, 3 runs (84 to 89 atoms): 73 to 895 s each on 16 vCPUs (AMD EPYC, Intel Xeon).", "r²SCAN+rVV10 single point on a slab, with a search for lower electronic states, 2 runs (84 to 89 atoms): 220 to 636 s each on 16 vCPUs (AMD EPYC, Intel Xeon).", "optB88-vdW single point on a slab, with a search for lower electronic states, 2 runs (84 to 89 atoms): 70 to 295 s each on 16 vCPUs (AMD EPYC, Intel Xeon).", "RPBE single point on a slab, with a search for lower electronic states, 2 runs (84 to 89 atoms): 80 to 204 s each on 16 vCPUs (AMD EPYC, Intel Xeon).", "rev-vdW-DF2 force constants of an adsorbate by finite differences in the DFT code (89 atoms): 839 s on 16 vCPUs (AMD EPYC)."]}